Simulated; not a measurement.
{"formula": "CsClO4", "space_group": "Pnma", "property": "band gap under pressure", "method": {"name": "r²SCAN, from cells of slightly less and more volume with the shape and atoms relaxed, at 0 K", "program": "dft", "known_error": "In our tests of r²SCAN on nine mostly stiff crystals without moments, the gap's dE/d ln V was on average 1.0 eV from the measured one and its dE/dP 7 meV per GPa, though a soft crystal's error per GPa can be many times that."}, "notes": ["The remaining notes are on the crystal's structure and ground state.", "The gap in r²SCAN is typically 20 to 30% too narrow, by our tests."], "structure": {"cell": {"a": 9.943, "b": 5.951, "c": 7.856}, "sites": [["Cs", "4c", 0.187, 0.25, 0.1621], ["Cl", "4c", 0.0603, 0.25, 0.6962], ["O", "4c", 0.1644, 0.25, 0.5674], ["O", "4c", 0.4288, 0.25, 0.8815], ["O", "8d", 0.0752, 0.0515, 0.8026]], "relaxed_in": "r²SCAN", "starting_structure": "a calculated one from the Materials Project"}, "values": {"gap_slope_with_pressure_meV_per_GPa": 207, "gap_slope_with_log_volume_eV": -3.13, "least_direct_gap_slope_with_log_volume_eV": -2.93, "hydrostatic_bulk_modulus_GPa": 15.1}, "measured": ["Measured: bulk modulus 15 GPa."], "ground_state": {"method": "r²SCAN", "program": "dft", "energy_above_hull_meV_per_atom": 16, "band_gap_eV": 6.58, "magnetic_order": "none"}, "notes_on_the_results": {"notes": ["With 2% less and more volume (steps of 0.02 in ln V), and the shape and atoms relaxed, the pressure changes by +0.32 and −0.28 GPa, which is a bulk modulus of 15.1 GPa. Each 1% of volume changes a by 0.23%, b by 0.35% and c by 0.41%.", "The r²SCAN gap changes by +62 meV when squeezed and by −63 meV when stretched, so dE/d ln V is −3.13 eV and dE/dP is 207.4 meV per GPa.", "The least direct gap changes by +59 meV when squeezed and by −58 meV when stretched, so its dE/d ln V is −2.93 eV and its dE/dP is 194.3 meV per GPa."]}, "run_times": {"this_property": ["r²SCAN relaxation in a fixed cell, 8 runs (24 atoms, 90 k-points): from 12 s (1 step) to 55 s (5 steps) on 16 vCPUs, summing to 3.9 min.", "r²SCAN single point with band energies, 3 runs (24 atoms, 24 k-points, bands at 54 k-points): 13 to 15 s each on 16 vCPUs (AMD EPYC), summing to 41 s.", "Together these used 74 vCPU-minutes."]}}